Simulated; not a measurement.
{"formula": "Mn2Si", "space_group": "I4/mmm", "property": "Bader charges", "method": {"name": "r²SCAN, with Bader's analysis of the density", "program": "our DFT code", "known_error": "In our tests on over 100 crystals, our DFT code's and VASP's mean charges of an element differed by 0.01 e in the median, and by about 0.3 e at most, in perchlorates, where our DFT code's match a calculation with all the electrons."}, "notes": ["A Bader charge is not an oxidation state: in a salt it's usually smaller, and in an alloy it also counts how the atoms share the space.", "Our own script averages the atoms' charges, and gives any maximum of the density on a bond between two like atoms of a non-metal or metalloid to those atoms.", "Electrons between the atoms, as in an electride, count as an atom's unless the density has a maximum there.", "The remaining notes are on the crystal's structure and ground state.", "r²SCAN can give a metal moments that are too large, or that the real one lacks, and can choose the wrong order."], "caution": "The crystal's structure or ground state is in some doubt; see the notes after the results.", "values": {"mean_charges_e": {"Mn": 0.15, "Si": -0.31}, "mean_basin_volumes_Å3": {"Mn": 11.5, "Si": 12.9}}, "structure": {"cell": {"a": 2.642, "c": 10.293}, "sites": [["Mn", "4e", 0, 0, 0.3421], ["Si", "2a", 0, 0, 0]], "relaxed_in": "r²SCAN", "starting_structure": "a calculated one from the Alexandria database"}, "ground_state": {"method": "r²SCAN", "program": "our DFT code", "energy_above_hull_meV_per_atom": 141, "magnetic_order": "antiferromagnetic"}, "notes_on_the_results": {"notes": ["The remaining notes are on the crystal's structure and ground state.", "The crystal's relaxation moved far from the starting structure.", "Another structure of this formula, one built by analogy with a form of Ni₂Si, in space group Pnma, lies 63 meV per atom below the crystal."]}, "run_times": {"this_property": ["Our DFT code, r²SCAN single point with Bader charges (3 atoms, 6,561 k-points, spin-polarised): 55 s on 4 vCPUs (AMD EPYC)."]}}